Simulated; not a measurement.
{"formula": "MgTiIn2", "space_group": "P4/mmm", "property": "phonon spectrum", "method": {"name": "harmonic phonons by finite displacements in r²SCAN", "program": "The DFT code for the forces and phonopy 4.13 for the interpolation, with our own scripts for the force constants and sums", "known_error": "In our tests on crystals that r²SCAN makes magnetic metals, the highest optical frequency at Γ, without any longitudinal shift, was typically 4% from the measured one and at worst 19% (12 crystals), but it gave a stable ferromagnet (hcp Co) a large imaginary mode in two programs."}, "notes": ["The force constants are from frozen waves at 7 distinct wavevectors, on a superlattice that is at least 12 Å across.", "The electrons are smeared by 0.15 eV, which weakens any anomaly that comes from the Fermi surface.", "The sums over the modes are given whether or not the crystal survives to each temperature, and leave out anharmonicity, thermal expansion, the electrons' part and the spins' part.", "The k-points can move a metal's low modes far: in our tests a denser mesh raised one by half in one metal, and made a large imaginary one real in another.", "The spectrum is that of this magnetic state, and weak moments that the real metal lacks could hide an instability.", "An instability that the Fermi surface causes between the calculated wavevectors could be missed, as could a weak one to a uniform strain.", "The Debye temperature is that of a Debye spectrum with the same mean frequency, and can lie far from the usual one, which rests on the sound waves.", "The dispersion's lines are in the reciprocal axes of the conventional cell, and run from Γ up to the wave that doubles the primitive cell. A point with * is interpolated, which is least sure for the lowest branches, and can make a real mode imaginary.", "The remaining notes are on the crystal's structure and ground state.", "r²SCAN can give a metal moments that are too large, or that the real one lacks, and can choose the wrong order."], "structure": {"cell": {"a": 4.393, "c": 4.206}, "sites": [["Mg", "1a", 0, 0, 0], ["Ti", "1c", 0.5, 0.5, 0], ["In", "2e", 0, 0.5, 0.5]], "relaxed_in": "r²SCAN", "starting_structure": "a calculated one from the Alexandria database"}, "values": {"has_imaginary_modes": false, "highest_frequency_cm-1": 255, "optical_frequencies_at_gamma_cm-1": [105, 125, 125, 168, 168, 202, 245, 252, 252], "frequencies_at_zone_boundary_cm-1": {"A": [79, 84, 96, 96, 97, 106, 158, 158, 225, 252, 252, 255], "Z": [81, 81, 120, 123, 139, 139, 159, 159, 175, 233, 233, 238], "M": [84, 84, 109, 109, 143, 146, 146, 150, 176, 226, 245, 245], "X": [92, 93, 93, 94, 123, 125, 163, 193, 203, 228, 229, 238], "R": [95, 96, 98, 100, 115, 116, 168, 179, 200, 214, 241, 249]}, "dispersion_cm-1": {"(ζ, 0, 0)": {"ζ = 0": [0, 0, 0, 105, 125, 125, 168, 168, 202, 245, 252, 252], "ζ = 1/8*": [28, 28, 42, 106, 123, 125, 167, 171, 201, 244, 249, 250], "ζ = 1/4*": [54, 54, 79, 106, 117, 126, 166, 182, 197, 242, 242, 244], "ζ = 3/8*": [76, 76, 102, 107, 109, 127, 164, 194, 195, 233, 235, 239], "ζ = 1/2": [92, 93, 93, 94, 123, 125, 163, 193, 203, 228, 229, 238]}, "(ζ, ζ, 0)": {"ζ = 0": [0, 0, 0, 105, 125, 125, 168, 168, 202, 245, 252, 252], "ζ = 1/8*": [35, 40, 60, 106, 122, 125, 166, 176, 199, 243, 244, 251], "ζ = 1/4*": [62, 74, 108, 108, 112, 127, 159, 187, 191, 230, 237, 247], "ζ = 3/8*": [78, 94, 99, 109, 132, 136, 151, 171, 181, 229, 238, 245], "ζ = 1/2": [84, 84, 109, 109, 143, 146, 146, 150, 176, 226, 245, 245]}, "(0, 0, ζ)": {"ζ = 0": [0, 0, 0, 105, 125, 125, 168, 168, 202, 245, 252, 252], "ζ = 1/8*": [31, 31, 44, 108, 127, 127, 167, 167, 196, 244, 250, 250], "ζ = 1/4*": [56, 56, 83, 115, 132, 132, 166, 166, 185, 241, 244, 244], "ζ = 3/8*": [74, 74, 110, 121, 137, 137, 162, 162, 177, 237, 237, 239], "ζ = 1/2": [81, 81, 120, 123, 139, 139, 159, 159, 175, 233, 233, 238]}}, "density_of_states": {"bin_width_cm-1": 20, "percent_of_modes": [0, 1, 2, 5, 14, 19, 10, 3, 12, 7, 3, 11, 14]}, "mean_frequency_cm-1": 155, "mean_frequency_by_element_cm-1": {"Mg": 222, "Ti": 174, "In": 111}, "debye_temperature_of_the_mean_frequency_K": 297, "widest_gap_cm-1": 0, "zero_point_energy_meV_per_atom": 28.8, "vibrational_free_energy_meV_per_atom": {"50 K": 28, "100 K": 24, "200 K": 4, "298 K": -27, "600 K": -166, "1000 K": -410}, "vibrational_entropy_J_per_K_mol_atoms": {"50 K": 3.5, "100 K": 12.0, "200 K": 25.8, "298 K": 35.0, "600 K": 52.0, "1000 K": 64.6}, "isochoric_heat_capacity_J_per_K_mol_atoms": {"50 K": 7.8, "100 K": 16.7, "200 K": 22.3, "298 K": 23.7, "600 K": 24.6, "1000 K": 24.8}, "isochoric_specific_heat_at_298_K_J_per_g_K": 0.314, "mean_on_site_force_constant_N_per_m": {"Mg": 73, "Ti": 89, "In": 93}, "rms_displacement_along_one_axis_at_298_K_Å": {"Mg": 0.095, "Ti": 0.085, "In": 0.084}, "rms_displacement_along_one_axis_at_0_K_Å": {"Mg": 0.058, "Ti": 0.047, "In": 0.038}, "rms_displacement_by_axis_at_298_K_Å": {"Mg": {"c": 0.095, "perpendicular to c": 0.095}, "Ti": {"c": 0.085, "perpendicular to c": 0.085}, "In": {"c": 0.085, "perpendicular to c": 0.084}}}, "ground_state": {"method": "r²SCAN", "program": "dft", "energy_above_hull_meV_per_atom": 0, "magnetic_order": "antiferromagnetic"}, "notes_on_the_results": {"notes": ["The zone's boundary is listed only where a wave doubles the cell. The softest mode there has 100% of its kinetic energy on In, and moves the atoms mostly perpendicular to c. In moves furthest.", "The spectrum has no gap wider than 6 cm⁻¹.", "The forces are those of its calculated antiferromagnetic order at 0 K."]}, "run_times": {"this_property": ["r²SCAN single point, 20 runs (spin-polarised): from 7 s (8 atoms, 1,000 k-points) to 7.9 min (32 atoms, 250 k-points) on 16 vCPUs, summing to 36 min.", "phonopy, phonon spectrum and thermal properties from given force constants (4 atoms): 2 s on 4 vCPUs (AMD EPYC).", "phonopy, phonon density of states from given force constants (4 atoms): 2 s on 4 vCPUs (AMD EPYC).", "phonopy, phonon dispersion from given force constants (4 atoms): 2 s on 4 vCPUs (AMD EPYC).", "Together these used 9.5 vCPU-hours."]}}